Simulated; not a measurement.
{"formula": "PdPoCl2", "space_group": "P2_1/m", "property": "relaxed structure and formation energy", "method": {"name": "r²SCAN+rVV10", "program": "our DFT code", "known_error": "On layered crystals in our tests, it missed measured formation enthalpies by 0.08 eV per atom and volumes by 1.9% on average."}, "notes": ["A learned potential took the relaxation's first steps, and DFT finished it. No distortion of lower symmetry was looked for, except any that an order of spins or orbitals brings, so the crystal may be unstable against one.", "The values with spin–orbit coupling rest on a further run, with no atom moved. All the others leave it out. In our tests on six compounds, our DFT code and VASP differed by 0.01 eV per atom on average in the coupling's effect on the formation energy.", "The hull is built from a list of measured and predicted phases of these elements, in the same method. Most of those were relaxed by a learned potential and then loosely by DFT, which in a few left the potential's cell as it was.", "In our tests the cohesive energies of 22 transition metals missed by 0.4 eV per atom on average, and a compound carries its elements' errors in proportion.", "Without spin–orbit coupling, which lowers free atoms of Tl, Pb, Bi and Po, the cohesive energy is too high.", "The density takes Po's mass number as 209.", "A label such as Cl1 counts that element's sites, in the structure's order.", "Nearly all the compounds of Po from which the hull is built are copies of like elements' compounds, so a missing competing phase is likelier than usual.", "Polonium has no stable isotope, so this crystal is radioactive."], "caution": "Some of these results are doubtful; see the notes after them.", "values": {"formation_energy_eV_per_atom": -0.688, "energy_above_hull_meV_per_atom": 0, "cohesive_energy_eV_per_atom": 3.07, "band_gap_eV": 1.0, "gap_is_direct": false, "least_direct_gap_eV": 1.33, "density_g_per_cm3": 6.65, "volume_Å3_per_atom": 24.12, "magnetic_order": "none", "formation_energy_with_spin_orbit_eV_per_atom": -0.647, "band_gap_with_spin_orbit_eV": 0.91, "least_direct_gap_with_spin_orbit_eV": 1.14, "dimensions_of_bonding": 2, "is_polar": false, "nearest_neighbours_Å": {"Pd–Cl": 2.49, "Pd–Po": 2.66, "Po–Cl": 2.85}, "neighbours": {"Pd": "3 Cl (1 at 2.49 and 2 at 2.60 Å) and 3 Po (1 at 2.66 and 2 at 2.74 Å)", "Po": "3 Pd (1 at 2.66 and 2 at 2.74 Å) and 2 Cl at 2.85 Å", "Cl1": "3 Pd (1 at 2.49 and 2 at 2.60 Å)", "Cl2": "2 Po at 2.85 Å (86° apart)"}, "shortest_distances_of_other_pairs_Å": {"Po–Po": 3.53, "Pd–Pd": 3.75}, "lowest_mixture_of_other_formulas": [{"formula": "Pd4Po3Cl4", "space_group": "P-1", "share_of_atoms": 0.688, "formation_energy_eV_per_atom": -0.55, "structure_is_by_analogy": true}, {"formula": "PoCl4", "space_group": "C2/c", "share_of_atoms": 0.312, "formation_energy_eV_per_atom": -0.914, "structure_is_by_analogy": true}], "energy_above_that_mixture_meV_per_atom": -24}, "structure": {"cell": {"a": 6.791, "b": 3.887, "c": 7.729, "beta": 108.95}, "sites": [["Pd", "2e", 0.2284, 0.25, 0.4805], ["Po", "2e", 0.5155, 0.25, 0.3141], ["Cl", "2e", 0.0138, 0.25, 0.6868], ["Cl", "2e", 0.7049, 0.25, 0.9462]], "relaxed_in": "r²SCAN+rVV10", "before_relaxation": {"source": "a guess, made by putting other elements into another crystal's structure, with its cell estimated from like compounds, by learned potentials and a fit to DFT's volumes", "space_group": "P-1", "cell": {"a": 3.944, "b": 6.685, "c": 8.175, "alpha": 70.79, "beta": 84.67, "gamma": 86.92}, "sites": [["Pd", "2i", 0.2476, 0.2678, 0.4881], ["Po", "2i", 0.2965, 0.9912, 0.314], ["Cl", "2i", 0.2015, 0.4922, 0.6781], ["Cl", "2i", 0.2792, 0.7969, 0.9389]]}}, "notes_on_the_results": {"notes": ["The crystal's relaxation began in space group P-1 with 8 atoms in the primitive cell, and ended within 0.03 Å of the higher symmetry of space group P2_1/m.", "Through its 3 Cl, Pd shares edges with 2 Pd, and corners with 2 Pd (Pd–Cl–Pd 97°). That count leaves out Po.", "The strongest bonds, judged by their lengths, form layers, and the shortest contact between those is Cl–Cl at 3.46 Å.", "The formation energy is relative to fcc Pd (ferromagnetic in r²SCAN+rVV10, unlike the real metal; the moments lower that metal by about 10 meV per Pd atom), simple cubic Po and Cl₂ molecules.", "No other structure of this formula was found to lie lower.", "No moments survive from a start with parallel spins.", "The band gap is indirect, from a point near k = (0.2, 0, −0.25) to a point near k = (0.23, 0.24, 0.21). The least direct gap lies at a point near k = (0.23, 0.19, 0.28). Here k is in the reciprocal axes of the conventional cell.", "In our tests on compounds of Rh, Ir, Pd, Pt or Au with oxygen or a halogen, so narrow a gap in r²SCAN+rVV10 was typically 45 to 65% narrower than HSE06's, which may itself be too wide."]}, "run_times": {"relaxation_and_ground_state": ["The learned potential PET-MAD, first guess at the structure, which DFT may not use (8 atoms): 24 s on 4 vCPUs (AMD EPYC).", "Our DFT code, r²SCAN+rVV10 single point, 2 runs (8 atoms): 28 s (36 k-points) and 1.8 min (54 k-points, spin-polarised) on 4 vCPUs (Intel Xeon).", "Our DFT code, r²SCAN+rVV10 relaxation, unconverged (8 atoms, 54 k-points, 30 steps): 3.1 min on 16 vCPUs (Intel Xeon).", "Our DFT code, r²SCAN+rVV10 relaxation, 2 runs (8 atoms): 14 s (54 k-points, 2 steps) and 2.6 min (200 k-points, 13 steps) on 16 vCPUs (Intel Xeon).", "Our DFT code, r²SCAN+rVV10 single point with band energies, 3 runs (8 atoms, 54 k-points): from 12 s (bands at 85 k-points) to 20 s (bands at 192 k-points) on 16 vCPUs (Intel Xeon), summing to 46 s.", "Our DFT code, r²SCAN+rVV10 single point with band energies (8 atoms, 54 k-points, bands at 34 k-points): 36 s on 4 vCPUs (Intel Xeon).", "Our DFT code, r²SCAN+rVV10+SOC single point with band energies (8 atoms, 36 k-points, bands at 16 k-points): 40 s on 16 vCPUs (Intel Xeon).", "Together these used 2.2 vCPU-hours."]}}